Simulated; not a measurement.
{"fragment": "AlH3Cl", "formula": "AlH3Cl", "face": "CoAl(110)", "about": "Part of a network of reactions for the thermal atomic layer deposition of CoAl on itself. The slab was cut from the crystal at rev-vdW-DF2's lattice (a = 2.839 Å), and is 6.2 Å thick, with its lowest 50% of atoms held and Al and Co outermost. It's the face that NiAl and RhAl have lowest in rev-vdW-DF2, and its surface energy is 5% above that of CoAl's own lowest, (210), at the middle of the film's range of chemical potentials. In rev-vdW-DF2's tests of this slab with Cl, CO and an adatom, a finer k-mesh than the energies' moved an energy of adsorption by up to 0.02 eV (0.8%), a wider cell (where the site was the same) by 0.006 eV (0.3%), and more held layers by 0.04 eV (1.9%), where the percentages are of those energies' mean size. The clean slab has no moment in rev-vdW-DF2, but r²SCAN+rVV10 has a magnetic state that is 41 meV an atom lower, which isn't used.", "method": "Plane-wave PAW DFT. rev-vdW-DF2 made the structures and vibrations, from starts that learned potentials proposed, and r²SCAN+rVV10, optB88-vdW and RPBE are single points on those structures. optB88-vdW is close kin to rev-vdW-DF2, so their agreement shows little, and RPBE has no dispersion, so it binds large fragments too weakly. A star marks what is adsorbed. Each fragment is alone in its cell on a clean face, where a film that grows is crowded and rough. Energies are electronic, with no zero-point energy unless they say so. The slab is Al32Co32, with its lowest 32 atoms held, in a cell of 0.91 nm² by 22.5 Å, with a dipole correction. Its k-mesh is 2×2 shifted for structures and 3×3 shifted for energies, which are extrapolated from a Gaussian smearing of 0.2 eV. Each energy had a search for lower electronic states. rev-vdW-DF2's also tested for a magnet, and the other methods have spin only where it found one. Free molecules and solids were relaxed in rev-vdW-DF2 too, in cells and meshes of their own, and each method has one cutoff for them and the slab. Atoms count as bonded within 1.22 times the sum of their covalent radii plus 0.1 Å, and hollows of different stacking aren't told apart. Wavenumbers are with the slab held still, so by the reduced mass the stretch of a bond to one of its atoms is too low, by up to about half where that atom is much the lighter.", "search": "The learned potential PET-MAD relaxed 40 starts, which were made by docking it at random sites. It then tried 16 changes to the lowest. Another learned potential relaxed 96 more starts. DFT relaxed 2 of the proposed structures.", "known_errors": ["Against 9 binding energies of H, O and small molecules on Ru, Rh and Ir, derived from measurements, the mean absolute error was 0.33 eV (29% of the mean size) in rev-vdW-DF2, 0.49 (43%) in r²SCAN+rVV10, 0.33 (29%) in optB88-vdW and 0.29 (25%) in RPBE. In rev-vdW-DF2, all of them were too strong. RPBE's error is mostly that of NH₃ and two alkanes, which it binds too weakly or not at all. In rev-vdW-DF2, 7 differences between them of over 0.2 eV (0.61 on average) were 25% off, and 100% had the right sign. So rev-vdW-DF2 missed our pass mark (0.2 eV and 25%, with differences under 50% off and 85% right in sign). Trends between faces are barely tested. No measured case had a halogen, a precursor or a large ligand, or was on Mo or a compound.", "In all 26 whole reactions that were checked against tabulated enthalpies (of metal halides, carbonyls and RuO₄), all four methods put the way from the gaseous precursor to the film too far uphill, by a mean 1.6 to 1.9 eV a molecule (47% to 57% of the mean size). Their spread doesn't show this error, and how it's shared among the steps is unknown.", "A random 75 early fragments were searched again, about three times as hard and from another seed. In rev-vdW-DF2 that found a state over 0.1 eV lower (3% of a mean formation energy) in 6 of them, by at most 0.8 eV. The larger ones among them had had about 50 to 65 starts on PET-MAD, where later ones have 112."], "first_starts_that_became_something_else_on_PET-MAD": {"AlH2Cl* + H*": 11, "AlHCl* + 2 H*": 8, "AlH3* + Cl*": 8, "AlHCl* + H2*": 2, "others": 1}, "formation_energy_eV": {"reaction": "Al(solid) + HCl(g) + H2(g) → AlH3Cl*", "rev-vdW-DF2": -3.61, "r²SCAN+rVV10": -4.01, "optB88-vdW": -3.68, "RPBE": -2.83, "range": "1.18 eV, 33% of their mean size (0.40 eV without RPBE)", "signs": "agree"}, "in_rev-vdW-DF2": {"bonded": "Al to 2 Al and 2 Co; Cl to 1 Al; H to 1 Co (×2)", "bonds_to_the_slab_Å": {"Al1–Co(s)": [2.46, 2.46], "Al1–Al(s)": [2.8, 2.89], "Cl2–Al(s)": [2.55], "H3–Co(s)": [1.53], "H4–Co(s)": [1.53]}, "own_bonds_Å": {"Al1–Cl2": 2.27, "Al1–H3": 1.95, "Al1–H4": 1.96, "Al1–H5": 1.58}, "bader_charge_e": -0.21, "bader_charges_e": {"Al1": 2.09, "Cl2": -0.83, "H3": -0.39, "H4": -0.39, "H5": -0.69}, "work_function_eV": {"clean": 5.0, "with_it": 5.29}, "d_band_centre_of_the_bonded_atoms_when_clean_eV": -0.72, "largest_move_of_a_slab_atom_Å": 0.12, "wavenumbers_cm-1": "77 83 148 163 277 296 301 363 503 546 690 714 1764 1772 1886", "poses_and_their_eV_above_it_on_the_structures_mesh": [["Al to 2 Al and 2 Co; Cl to 1 Al; H to 1 Co (×2)", 0.0], ["Al to 2 Al and 2 Co; H to 1 Al; H to 1 Co (×2)", 0.02]], "structure_Å": "Al1 0.00 0.00 1.92; Cl2 -1.76 1.26 2.58; H3 -1.13 -1.50 1.38; H4 1.05 1.56 1.37; H5 0.78 -0.56 3.18; Al(s) -1.70 1.19 0.03; Al(s) 1.70 -1.22 -0.08; Co(s) -0.80 -1.19 -0.08; Co(s) 0.84 1.14 -0.09"}, "run_times": ["a search for a fragment's poses with the learned potential PET-MAD (69 atoms): 280 s on 16 vCPUs (AMD EPYC).", "relaxations with a learned potential, and not DFT (69 atoms): 17 s on one shared H100.", "rev-vdW-DF2 relaxation of a slab, 3 runs (64 to 69 atoms): 17 to 57 s each on 16 vCPUs (AMD EPYC).", "rev-vdW-DF2 single point on a slab, with a search for lower electronic states, 4 runs (64 to 69 atoms): 11 to 372 s each on 16 vCPUs (AMD EPYC).", "r²SCAN+rVV10 single point on a slab, with a search for lower electronic states, 2 runs (64 to 69 atoms): 62 to 123 s each on 16 vCPUs (AMD EPYC).", "optB88-vdW single point on a slab, with a search for lower electronic states, 2 runs (64 to 69 atoms): 23 to 34 s each on 16 vCPUs (AMD EPYC).", "RPBE single point on a slab, with a search for lower electronic states, 2 runs (64 to 69 atoms): 15 to 36 s each on 16 vCPUs (AMD EPYC).", "rev-vdW-DF2 force constants of an adsorbate by finite differences in the DFT code (69 atoms): 349 s on 16 vCPUs (AMD EPYC)."]}